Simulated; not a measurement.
{"formula": "La4O4SeS2", "space_group": "Amm2", "property": "band gap under pressure", "method": {"name": "r²SCAN, from cells of slightly less and more volume with the shape and atoms relaxed, at 0 K", "program": "dft", "known_error": "In our tests of r²SCAN on nine mostly stiff crystals without moments, the gap's dE/d ln V was on average 1.0 eV from the measured one and its dE/dP 7 meV per GPa, though a soft crystal's error per GPa can be many times that."}, "notes": ["The remaining notes are on the crystal's structure and ground state.", "The gap in r²SCAN is typically 20 to 30% too narrow, by our tests."], "structure": {"cell": {"a": 8.531, "b": 4.068, "c": 13.026}, "sites": [["La", "2a", 0, 0, 0], ["La", "2b", 0.5, 0, 0.011], ["La", "4c", 0.2392, 0, 0.6866], ["O", "2a", 0, 0, 0.5892], ["O", "2b", 0.5, 0, 0.6118], ["O", "4c", 0.246, 0, 0.0866], ["Se", "2a", 0, 0, 0.3113], ["S", "4c", 0.3735, 0, 0.3504]], "relaxed_in": "r²SCAN", "starting_structure": "a calculated one, made by putting other elements into a structure from the Materials Project or the Crystallography Open Database and relaxing it with the learned potential PET-OMat"}, "values": {"gap_slope_with_pressure_meV_per_GPa": 13.3, "gap_slope_with_log_volume_eV": -1.11, "least_direct_gap_slope_with_log_volume_eV": -1.11, "hydrostatic_bulk_modulus_GPa": 82.9}, "ground_state": {"method": "r²SCAN", "program": "dft", "energy_above_hull_meV_per_atom": 2, "band_gap_eV": 2.54, "magnetic_order": "none"}, "notes_on_the_results": {"notes": ["With 2% less and more volume (steps of 0.02 in ln V), and the shape and atoms relaxed, the pressure changes by +1.73 and −1.59 GPa, which is a bulk modulus of 82.9 GPa. Each 1% of volume changes a by 0.36%, b by 0.23% and c by 0.42%.", "The r²SCAN gap changes by +21 meV when squeezed and by −23 meV when stretched, so dE/d ln V is −1.11 eV and dE/dP is 13.3 meV per GPa.", "The gap stays direct, so the least direct gap has nearly the same slope."]}, "run_times": {"this_property": ["r²SCAN relaxation in a fixed cell, 6 runs (11 atoms, 162 k-points): from 14 s (1 step) to 33 s (5 steps) on 16 vCPUs (AMD EPYC), summing to 2.5 min.", "r²SCAN single point with band energies, 3 runs (11 atoms, 48 k-points): from 21 s to 26 s (both of those: bands at 30 k-points) on 4 vCPUs (AMD EPYC), summing to 68 s.", "Together these used 44 vCPU-minutes."]}}